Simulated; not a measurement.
{"formula": "Ca3Ge2P4", "space_group": "P2_1/c", "property": "point defect", "of": {"defect": "Ca vacancy", "site": ["Ca", "4e", 0.2157, 0.1831, 0.0117]}, "method": {"name": "r²SCAN supercell at one k-point, searched from several starting structures in PBEsol, corrected for its size, and set against HSE06's band edges", "program": "VASP 6.6.1, with our DFT code for the band edges and the permittivity, and pydefect 0.10.1 for the correction"}, "notes": ["Two or more of the vacancy's holes can bond the anions around it in many ways, and the search began from few of those. In our tests on cations' vacancies a wider one lowered some states by over 1 eV, and changed the stable charges of 25 of 38, mostly by adding a positive one low in the gap. So at the charges that hold that many holes the energy may be too high, and a stable charge or a level may be missing or wrong. Whether a charge more positive than −1 is stable isn't known, since that turns on an energy that this method can't give."], "caution": "Some of these results are doubtful; see the notes after them.", "values": {"host_band_gap_eV": 1.38, "stable_charges": [-1, -2], "further_charges_may_be_stable": true, "transition_levels": [{"charges": "-1/-2", "above_valence_band_eV": null, "below_conduction_band_eV": null}], "formation_energy_with_fermi_level_at_valence_band_top_eV": {"-1": null, "-2": 3.24}, "formation_energy_with_fermi_level_in_mid_gap_eV": 1.87, "growth_for_these_energies": {"favours_the_defect": "most", "chemical_potentials_from_elements_at_0_K_eV": {"Ca": -2.69}, "in_equilibrium_with": ["elemental Ge", "solid CaP₃ from the Materials Project"]}, "opposite_growth": {"chemical_potentials_from_elements_at_0_K_eV": {"Ca": -1.81}, "in_equilibrium_with": ["elemental Ge", "solid Ca₄GeP₄ (structure by analogy)"], "adds_to_formation_energy_eV": 0.87}}, "structure": {"cell": {"a": 7.127, "b": 17.474, "c": 7.056, "beta": 111.73}, "sites": [["Ca", "4e", 0.2157, 0.1831, 0.0117], ["Ca", "4e", 0.2571, 0.0607, 0.5115], ["Ca", "4e", 0.2622, 0.5596, 0.5043], ["Ge", "4e", 0.2092, 0.6259, 0.0303], ["Ge", "4e", 0.3187, 0.742, 0.9158], ["P", "4e", 0.0049, 0.5592, 0.7502], ["P", "4e", 0.0367, 0.6852, 0.224], ["P", "4e", 0.4905, 0.1974, 0.7731], ["P", "4e", 0.4998, 0.5661, 0.2448]], "relaxed_in": "r²SCAN", "starting_structure": "a measured one from the Crystallography Open Database"}, "ground_state": {"method": "r²SCAN", "program": "our DFT code", "energy_above_hull_meV_per_atom": 0, "magnetic_order": "none"}, "notes_on_the_results": {"notes": ["Charges from +2 to −2 were calculated, in a supercell of 108 atoms whose images lie 11.7 Å apart. There, at one mean-value k-point, away from Γ, VASP relaxed ten defect structures with PBEsol, and then, with r²SCAN, the best at each charge that the defect held. A relaxation stops, often at its first step in the second functional, once it is predicted to gain under 4 meV more in the first or 8 meV in the second, and that gain is counted. One that runs out of steps may have up to 50 meV left. The size correction (after Kumagai and Oba) uses a static permittivity of 15.0 to 16.5 by axis. Of three sites it is on the one that is lowest at a charge of 0, by 0.01 and 0.07 eV in PBEsol. Its other charges were started only there, and on another site its levels may differ.", "Aligned by the mean electrostatic potential, HSE06's valence-band top lies 0.22 eV below r²SCAN's, and its conduction-band bottom 0.15 eV above r²SCAN's, whose gap is 1.00 eV with the supercell's settings. Unless it is said below, a deep level stays put while those edges move, so its depth changes by that edge's shift.", "The level (−1/−2) isn't settled: at a charge of −1, its hole might trap itself in so polar a crystal, and no distortion that would trap it was calculated. It isn't known whether the defect can turn positive.", "At a charge of −2, its 6 nearest P (at first 2.90 to 3.03 Å away) move about 0.05 Å outwards, and its nearest Ge (at first 3.42 Å away) moves about 0.1 Å inwards.", "These further numbers aren't settled. A state at a charge of −1 isn't counted, since a carrier might trap itself more deeply. If it is counted, then by r²SCAN's own states, at −1 and −2, (−1/−2) lies 0.12 eV above the valence-band top. A carrier in a wide orbital is counted from its band edge there, and moves with it from r²SCAN to HSE06. The energy of so spread a hole depends on the cell. At its one k-point, the perfect crystal's highest filled level lies 0.22 eV below the valence-band top.", "These numbers aren't settled, and are only for information. With the Fermi level at the valence-band top, the formation energy came out at 3.06 eV or less at a charge of 0 and 3.09 eV or less at −1. A bound isn't a run's energy, but that of the next charge with a weakly bound carrier added.", "The remaining notes are on the crystal's structure and ground state.", "At its size, the gap in r²SCAN is typically 20 to 40% too narrow, by our tests, and can be under half the real one."], "on_the_method": {"known_error": "This sort of defect wasn't checked systematically, but donors' levels deeper than 0.1 eV were 0.4 eV from measured ones on average, and anion vacancies' 0.6 eV; formation energies were 0.5 eV off for Schottky and Frenkel pairs, nearly all in halides, and a like calculation of neutral oxygen vacancies was 0.8 eV off."}}, "run_times": {"this_property": ["Our DFT code, r²SCAN single point (36 atoms, 12 k-points): 24 s on 4 vCPUs (AMD EPYC).", "Our DFT code, HSE06 single point (36 atoms, 12 k-points): 3.9 min on 32 vCPUs (AMD EPYC).", "Our DFT code, r²SCAN single point with band energies (36 atoms, 24 k-points, bands at 4 k-points): 21 s on 16 vCPUs (AMD EPYC).", "Our DFT code, r²SCAN DFPT Γ-point phonons, permittivity and Born charges with their ground state (36 atoms, 30 k-points, further k-points of its own for the field's response): 10 min on 16 vCPUs (AMD EPYC).", "pydefect, finite-size charge corrections, 8 runs: 2 to 3 s each on 4 vCPUs (AMD EPYC), summing to 22 s.", "Its runs, timed or not, include those on the perfect crystal, and any on an element, but not those behind its hull of competing phases."]}}